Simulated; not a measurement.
{"material": "amorphous SiO₂/largely crystalline HfO₂ with an oxide layer of Ce", "family": "dipole layers between amorphous silica and largely crystalline hafnia", "design": {"dopant": "Ce", "codopant": null, "share": 50}, "added_cations_1e14_per_cm2": {"Ce": 7.26}, "method": "Learned potentials made this structure. NEP89 quenched the two films, and PET-MAD relaxed them, and then, with every mass set to 25 u, melted the middle of the stack at 5000 K, held it at 3200 K for 4.5 ps, cooled it to 1400 K in 9 ps and then to 100 K, and relaxed it. r²SCAN at 500 eV (PAW, Γ point, dipole correction) then relaxed it for up to 12 steps, towards 0.12 eV/Å. Atoms tagged 0 stayed where the potentials put them, and those tagged 2 moved as one body. The undoped stacks' and crystalline oxides' values were calculated beforehand in the DFT code, with the same PAW files. A threshold shift is the vacuum step of a blank, which is the same stack with a layer of HfO₂, less this stack's.", "check_against_measurements": "This method missed its check: for six elements, differences between mean shifts were 0.32 V off, where 0.25 was allowed and predicting no change gives 0.44. That supports a large change's direction, and not its size. The other quantities are unchecked. No measured shift was compared for Ce.", "limits": "There is no silicon channel, gate metal or fixed charge, and the layer was put at the interface by hand. The potentials have no explicit long-range electrostatics. PET-MAD's energies favour large dipoles more than r²SCAN's do, so it probably exaggerates differences between layers. The slab's free faces can set its gap. The melt's height is fixed by an assumed volume for each oxide, which the added thickness mostly repeats.", "note": "This is one small glass. Its step scatters from glass to glass by 0.6 to 1.2 V, depending on the layer, so only the mean of many is a prediction. A state's shares are as the DFT code divides it among the atoms, and another division would give other shares.", "zero_of_the_shifts": "The blank only adds HfO₂ to HfO₂, which should shift nothing, yet its vacuum step lies 0.26 ± 0.05 V from that of the stack with no layer, for an unknown cause. So the zero of these shifts is unsure by about that much, and those from the blank were mostly more negative than the measured ones.", "threshold_shift_of_all_cells_V": {"mean": -0.481, "standard_error": 0.057, "cells": 124, "mean_from_the_stack_with_no_layer": -0.22}, "r2SCAN": {"vacuum_step_hafnia_less_silica_eV": -1.044, "slab_gap_eV": 1.278, "highest_filled_state_shares": {"O": 0.92, "Si": 0.02, "Hf": 0.03, "Ce": 0.03}, "lowest_empty_state_shares": {"O": 0.03, "Si": 0.0, "Hf": 0.0, "Ce": 0.97}, "threshold_shift_V": -0.344, "largest_force_left_eV_per_angstrom": 0.071, "dopants": {"Ce": {"effective_coordination_number": 5.02, "oxygen_bond_angstrom": 2.225, "share_of_its_oxygens_on_Si": 0.38, "share_of_its_oxygens_on_Hf": 0.53}}, "Si_O_Si_bridges": 42, "oxygens_on_one_Si": 12, "O_O_bonds": 0}, "structure_from_the_learned_potentials": {"cell_angstrom": [10.5, 10.5, 29.0], "elements": "O O O Si O O Si Si O O O O O O Si O O Si Si O O O Si O O Si Si Si Si O O O Si Si O O O O O O O O O Si O Si O O O O O O Si Si Si O Si O Si O Si O O Si O Si Si O O O O O O O Hf O O O Hf O O O Hf O O O O Hf Hf Hf O Hf Hf Hf O Hf Hf O Hf O Hf Hf O O O Hf Hf O O O O O Hf O O O Hf O O O Hf Hf O Hf O Hf Hf O O O O O O O O O Hf O O O O O O O Ce Ce Ce O O O O O Ce O O O Ce O O O O Ce O O Ce Ce O O", "tags": "001010111011001110000110000011110101011110001100110011000111111100001100212122211211121222112121112111212212211112122212222121111112221122221212111111111111111111111111", "positions_angstrom": [[1.993, 1.491, 8.618], [4.124, 2.274, 7.221], [10.386, 1.63, 10.939], [9.264, 4.665, 5.696], [10.31, 9.724, 11.822], [5.684, 2.677, 5.189], [6.142, 9.778, 8.465], [4.646, 9.942, 15.5], [1.015, 1.026, 13.355], [8.797, 4.752, 7.251], [6.79, 6.525, 10.878], [0.824, 5.828, 9.64], [2.145, 7.383, 7.681], [10.11, 0.345, 8.373], [5.049, 4.476, 9.673], [4.236, 3.349, 18.281], [3.778, 3.527, 9.349], [0.971, 0.713, 7.61], [4.201, 2.12, 5.615], [4.209, 0.537, 5.253], [8.827, 8.846, 5.706], [6.083, 5.901, 13.29], [9.448, 1.401, 9.603], [0.707, 1.694, 6.327], [6.186, 9.282, 5.685], [2.077, 8.446, 6.448], [9.853, 7.606, 6.016], [4.667, 9.713, 6.074], [6.904, 0.24, 10.998], [2.198, 8.621, 11.976], [5.322, 4.375, 11.29], [6.556, 4.328, 9.008], [0.854, 7.152, 8.645], [9.147, 4.68, 13.082], [7.365, 2.613, 7.32], [6.394, 1.47, 11.884], [4.688, 10.034, 7.662], [5.861, 0.175, 9.755], [3.749, 7.153, 13.702], [0.874, 8.441, 9.669], [7.007, 9.339, 11.82], [10.065, 7.369, 7.642], [2.804, 2.816, 5.042], [7.881, 3.848, 8.238], [8.282, 0.494, 10.212], [6.582, 5.252, 11.903], [1.689, 9.894, 7.053], [1.978, 3.761, 7.319], [8.101, 8.517, 15.059], [4.698, 6.016, 9.308], [3.549, 8.567, 5.773], [7.71, 10.076, 7.709], [3.209, 7.384, 12.204], [0.808, 5.801, 11.317], [2.926, 2.761, 8.188], [8.186, 3.61, 5.023], [1.425, 3.113, 5.934], [6.112, 8.226, 8.979], [10.279, 0.761, 12.35], [8.91, 0.863, 13.247], [5.52, 7.203, 10.07], [6.853, 10.05, 18.021], [10.342, 8.665, 16.581], [0.724, 8.559, 11.284], [9.304, 6.249, 5.28], [7.235, 2.443, 5.698], [7.643, 9.903, 6.099], [7.726, 0.898, 5.407], [8.949, 2.923, 9.162], [0.02, 4.627, 12.123], [0.268, 4.088, 5.363], [0.856, 7.983, 5.464], [8.36, 4.95, 23.924], [9.461, 8.466, 20.284], [1.815, 3.198, 23.548], [4.273, 4.998, 20.278], [8.357, 1.451, 23.92], [0.344, 10.199, 22.163], [9.73, 8.448, 22.45], [4.207, 1.496, 20.263], [6.921, 4.952, 20.09], [0.342, 3.2, 22.161], [5.481, 8.458, 18.527], [6.646, 6.729, 18.301], [9.44, 6.729, 18.337], [3.067, 10.205, 21.965], [6.934, 8.498, 20.06], [1.816, 10.198, 23.55], [1.816, 6.697, 23.544], [7.067, 6.698, 23.552], [7.741, 1.688, 16.034], [2.884, 3.189, 19.824], [4.482, 8.45, 22.447], [2.863, 10.225, 19.873], [3.11, 8.45, 23.916], [8.012, 10.224, 19.846], [8.048, 6.733, 19.826], [0.05, 7.162, 11.74], [7.063, 3.198, 23.549], [9.421, 10.264, 18.402], [8.055, 3.23, 19.843], [0.292, 4.94, 18.582], [0.667, 1.449, 23.976], [5.732, 9.988, 14.27], [3.11, 4.948, 23.915], [9.73, 1.448, 22.449], [0.313, 1.455, 18.648], [5.919, 8.452, 23.977], [5.592, 3.197, 22.159], [4.009, 5.465, 15.862], [9.477, 1.485, 20.306], [1.718, 8.429, 20.1], [8.548, 3.634, 16.405], [3.069, 6.7, 21.961], [7.809, 5.391, 16.13], [5.594, 6.7, 22.162], [4.477, 1.448, 22.449], [0.669, 4.951, 23.974], [10.289, 4.743, 16.574], [8.318, 10.199, 21.966], [7.065, 10.199, 23.549], [9.728, 4.949, 22.449], [8.36, 8.448, 23.922], [5.493, 5.037, 18.606], [0.669, 8.446, 23.975], [2.84, 6.728, 19.842], [0.254, 8.481, 18.647], [0.109, 1.246, 16.46], [4.134, 6.747, 18.267], [1.249, 6.718, 15.126], [4.999, 8.594, 16.386], [8.317, 6.699, 21.966], [0.344, 6.698, 22.155], [5.918, 4.948, 23.974], [4.23, 10.145, 18.418], [1.719, 1.464, 20.128], [4.481, 4.948, 22.445], [5.916, 1.448, 23.975], [3.063, 3.194, 21.962], [3.109, 1.45, 23.925], [1.754, 4.984, 20.036], [8.314, 3.202, 21.965], [1.466, 6.751, 18.156], [5.596, 10.2, 22.156], [5.49, 1.487, 18.11], [9.492, 6.671, 15.759], [2.865, 7.341, 16.006], [8.968, 3.567, 14.272], [4.656, 0.967, 16.099], [9.485, 4.918, 20.238], [1.434, 3.175, 18.309], [2.738, 3.042, 14.56], [8.915, 10.289, 16.184], [2.399, 5.962, 11.798], [8.938, 6.176, 13.654], [9.379, 3.13, 18.301], [7.036, 1.849, 13.841], [6.958, 1.496, 19.85], [3.054, 9.711, 15.156], [4.256, 8.407, 20.289], [7.896, 4.328, 12.043], [2.015, 1.3, 15.196], [6.864, 3.513, 17.984], [4.51, 7.718, 11.244], [6.715, 8.112, 13.506], [4.091, 4.664, 14.039], [5.714, 3.321, 14.296], [1.454, 10.209, 18.344]]}, "structure_after_r2SCAN": {"cell_angstrom": [10.5, 10.5, 29.0], "elements": "O O O Si O O Si Si O O O O O O Si O O Si Si O O O Si O O Si Si Si Si O O O Si Si O O O O O O O O O Si O Si O O O O O O Si Si Si O Si O Si O Si O O Si O Si Si O O O O O O O Hf O O O Hf O O O Hf O O O O Hf Hf Hf O Hf Hf Hf O Hf Hf O Hf O Hf Hf O O O Hf Hf O O O O O Hf O O O Hf O O O Hf Hf O Hf O Hf Hf O O O O O O O O O Hf O O O O O O O Ce Ce Ce O O O O O Ce O O O Ce O O O O Ce O O Ce Ce O O", "tags": "001010111011001110000110000011110101011110001100110011000111111100001100212122211211121222112121112111212212211112122212222121111112221122221212111111111111111111111111", "positions_angstrom": [[1.993, 1.491, 8.618], [4.124, 2.274, 7.221], [10.399, 1.734, 10.907], [9.264, 4.665, 5.696], [10.446, 9.866, 11.841], [5.684, 2.677, 5.189], [6.162, 9.757, 8.408], [4.984, 10.491, 15.212], [1.196, 1.248, 13.253], [8.797, 4.752, 7.251], [6.864, 6.566, 10.508], [0.952, 5.883, 9.668], [2.145, 7.383, 7.681], [10.11, 0.345, 8.373], [5.045, 4.479, 9.626], [4.716, 3.967, 17.877], [3.778, 3.502, 9.377], [0.971, 0.713, 7.61], [4.201, 2.12, 5.615], [4.209, 0.537, 5.253], [8.827, 8.846, 5.706], [6.264, 6.215, 13.024], [9.463, 1.418, 9.582], [0.707, 1.694, 6.327], [6.186, 9.282, 5.685], [2.077, 8.446, 6.448], [9.853, 7.606, 6.016], [4.667, 9.713, 6.074], [6.974, 0.228, 10.978], [2.383, 8.906, 11.719], [5.384, 4.535, 11.245], [6.545, 4.282, 8.993], [0.854, 7.152, 8.645], [9.276, 4.985, 12.881], [7.365, 2.613, 7.32], [6.558, 1.58, 11.74], [4.688, 10.034, 7.662], [5.901, 0.014, 9.786], [4.132, 7.696, 13.415], [0.829, 8.505, 9.594], [7.1, 9.363, 11.859], [10.065, 7.369, 7.642], [2.804, 2.816, 5.042], [7.881, 3.848, 8.238], [8.35, 0.451, 10.189], [6.706, 5.458, 11.68], [1.689, 9.894, 7.053], [1.978, 3.761, 7.319], [8.392, 8.909, 14.925], [4.678, 5.972, 9.12], [3.549, 8.567, 5.773], [7.71, 10.076, 7.709], [3.437, 7.717, 11.963], [1.046, 5.982, 11.32], [2.926, 2.761, 8.188], [8.186, 3.61, 5.023], [1.425, 3.113, 5.934], [6.155, 8.147, 8.624], [10.405, 0.914, 12.336], [9.108, 1.035, 13.34], [5.558, 7.193, 9.752], [7.346, 10.602, 17.616], [10.787, 9.297, 16.133], [0.851, 8.743, 11.193], [9.304, 6.249, 5.28], [7.235, 2.443, 5.698], [7.643, 9.903, 6.099], [7.726, 0.898, 5.407], [8.946, 2.93, 9.153], [0.226, 4.818, 12.084], [0.268, 4.088, 5.363], [0.856, 7.983, 5.464], [8.858, 5.59, 23.512], [9.945, 9.082, 19.864], [2.314, 3.838, 23.136], [4.744, 5.631, 19.868], [8.856, 2.091, 23.508], [0.843, 10.839, 21.751], [10.229, 9.088, 22.037], [4.689, 2.117, 19.824], [7.387, 5.579, 19.7], [0.841, 3.84, 21.749], [5.965, 9.056, 18.168], [7.123, 7.35, 17.92], [9.92, 7.356, 17.914], [3.566, 10.846, 21.553], [7.404, 9.108, 19.699], [2.315, 10.839, 23.138], [2.315, 7.337, 23.132], [7.566, 7.338, 23.14], [7.947, 2.187, 15.837], [3.365, 3.81, 19.407], [4.981, 9.09, 22.035], [3.351, 10.868, 19.443], [3.609, 9.091, 23.504], [8.491, 10.822, 19.465], [8.535, 7.346, 19.427], [0.318, 7.338, 11.771], [7.562, 3.838, 23.137], [9.899, 10.864, 18.02], [8.498, 3.844, 19.487], [0.744, 5.542, 18.182], [1.166, 2.09, 23.564], [6.06, 10.514, 13.989], [3.609, 5.588, 23.503], [10.229, 2.089, 22.037], [0.747, 2.081, 18.288], [6.418, 9.092, 23.565], [6.091, 3.838, 21.747], [4.388, 6.028, 15.564], [9.946, 2.093, 19.921], [2.191, 9.086, 19.63], [8.918, 4.134, 16.11], [3.568, 7.34, 21.549], [8.199, 5.9, 15.845], [6.094, 7.34, 21.75], [4.976, 2.088, 22.037], [1.168, 5.591, 23.562], [10.682, 5.275, 16.184], [8.817, 10.839, 21.554], [7.564, 10.839, 23.137], [10.227, 5.589, 22.037], [8.859, 9.089, 23.51], [5.958, 5.657, 18.207], [1.168, 9.086, 23.563], [3.305, 7.358, 19.447], [0.71, 9.124, 18.21], [0.359, 1.936, 16.12], [4.595, 7.37, 17.884], [1.667, 7.152, 14.742], [5.46, 9.103, 15.981], [8.816, 7.339, 21.554], [0.843, 7.338, 21.743], [6.417, 5.589, 23.562], [4.716, 10.733, 17.988], [2.188, 2.083, 19.729], [4.98, 5.588, 22.033], [6.415, 2.088, 23.563], [3.562, 3.834, 21.55], [3.608, 2.09, 23.512], [2.223, 5.611, 19.605], [8.813, 3.842, 21.553], [1.925, 7.372, 17.724], [6.095, 10.84, 21.744], [5.996, 2.099, 17.689], [9.924, 7.184, 15.381], [3.223, 7.872, 15.717], [9.116, 3.874, 14.052], [4.997, 1.539, 15.718], [9.956, 5.567, 19.832], [1.898, 3.779, 17.901], [2.9, 3.473, 14.292], [9.224, 10.816, 15.825], [2.647, 6.212, 11.771], [9.055, 6.491, 13.403], [9.841, 3.742, 17.98], [7.138, 2.219, 13.65], [7.438, 2.09, 19.44], [3.404, 10.189, 14.912], [4.728, 9.037, 19.889], [8.048, 4.573, 11.836], [2.259, 1.704, 15.02], [7.314, 4.098, 17.646], [4.588, 7.885, 10.839], [6.79, 8.341, 13.658], [4.231, 5.066, 13.792], [5.858, 3.756, 14.018], [1.947, 10.886, 17.852]]}, "run_times": ["melt and quench of 2 cells with the learned potential PET-MAD, 64 runs (168 atoms): 2,114 to 5,692 s each on 4 vCPUs (AMD EPYC, Intel Xeon).", "r²SCAN relaxation, 128 runs (168 atoms): 595 to 18,327 s each on 16 vCPUs (AMD EPYC, Intel Xeon).", "HSE06 single point, 4 runs (168 atoms): 548 to 1,435 s each on 16 vCPUs (AMD EPYC, Intel Xeon)."]}